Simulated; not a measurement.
{"formula": "InGa3Sb4", "space_group": "P-43m", "property": "barrier to an ion's migration", "of": {"ion": "In", "charge": 3, "mechanism": "vacancy", "path": "the easiest"}, "method": {"name": "r²SCAN+rVV10 in a supercell, on paths from nudged elastic bands in the learned potential PET-OMat", "program": "Our DFT code, with UPET 0.3.1 and ASE 3.30 for the paths"}, "notes": ["The barrier is the least energy, above the lowest form of one isolated vacancy, at which the hops that were found join into an endless path. The energy to make the vacancy, its binding to other defects, and zero-point motion are left out.", "The potential's own values come from structures that the learned potential PET-OMat relaxed and DFT didn't. The potential was trained on PBE, and has no notion of charge.", "The limiting hop is that of DFT's path, and needn't be the one that sets the potential's own barrier.", "Within one search, any second potential only recalculates the energies, with no atom moved, and its figures aren't given here.", "The search follows a limited number of forms and hops, and can miss a lower path.", "Fixed settings of the search for hops, unless a run says otherwise: BFGS relaxes the defect's forms to 0.015 eV/Å or for 150 steps, whichever comes first. A band starts with 5 to 9 images between its ends, and has springs of 1 eV/Å² and the improved tangent. FIRE moves it to 0.3 eV/Å or for 25 steps, and then, with its top image climbing and looser limits for the others, to 0.04 eV/Å or for 80 steps. A band that passes a resting place is split there. A top image that hasn't settled is then moved on its own, by BFGS. A hop is given up if its ends relax to other places, if over 0.12 eV/Å is left on its top image, or if an atom jumps over 2.2 Å between images. In a larger cell BFGS relaxes each form and saddle to 0.01 eV/Å or for 110 steps, with a saddle kept from moving along its band. Any band still running 120 minutes into the search is stopped, and so is any relaxation at 180 minutes.", "Fixed settings of DFT's correction of a hop: it takes up to 10 quasi-Newton steps, which start from the potential's force constants and move no atom over 0.2 Å. They end once the next is predicted to change the energy by under 0.02 eV, or 0.06 after the last that is allowed, and that change is added. A saddle whose first forces reach 0.15 eV/Å (rms) is also tested by a step off it, if any step is left.", "The values leave out spin–orbit coupling.", "The remaining notes are on the crystal's structure and ground state.", "With spin–orbit coupling a gap in r²SCAN+rVV10 is usually too narrow, so it needn't be nearer the real one than the gap without."], "caution": "Some of these results are doubtful; see the notes after them.", "structure": {"cell": {"a": 6.211}, "sites": [["In", "1a", 0, 0, 0], ["Ga", "3c", 0, 0.5, 0.5], ["Sb", "4e", 0.2583, 0.2583, 0.2583]], "relaxed_in": "r²SCAN+rVV10", "starting_structure": "an ordered model of a disordered alloy, made by putting other elements into a structure from the Materials Project or the Crystallography Open Database and relaxing it with the learned potential PET-OMat"}, "values": {"barrier_by_its_own_sites_alone_eV": 3.1, "path_crosses_the_crystal": "in all three directions", "hops_calculated_in_DFT": [{"between": "two In sites", "length_Å": 6.21, "direction": "along ⟨100⟩", "saddle_above_the_lowest_form_eV": 3.1}, {"between": "two In sites", "length_Å": 8.78, "direction": "along ⟨110⟩", "saddle_above_the_lowest_form_eV": 3.22}], "neighbours_of_the_moving_ion": {"at_the_limiting_saddle": "4 Sb at 2.79 Å and 4 Ga at 3.17 Å", "nearest_other_atom_there": "Sb at 4.79 Å", "nearest_Sb_there_had_they_not_moved": "2.72 Å", "nearest_Sb_when_it_is_on_its_lattice_site": "4 at 2.78 Å"}, "by_the_learned_potential_alone": {"barrier_by_its_own_sites_alone_without_size_correction_eV": 2.6, "energies_along_the_limiting_hop_without_size_correction_eV": [0.0, 0.29, 1.13, 2.13, 2.52, 2.64, 2.49, 2.07, 1.07, 0.29, 0.0], "limiting_hop_bows_by_Å": 0.0}}, "ground_state": {"method": "r²SCAN+rVV10", "program": "our DFT code", "energy_above_hull_meV_per_atom": 14, "magnetic_order": "none"}, "repeats": [{"of": "a search for hops corrected by DFT", "report": ["Barrier for In by vacancies, with the same supercell, vacancy and saddle calculated again in VASP: 3.09 eV.", "Only the lowest vacancy and the limiting saddle were repeated. The hops, and any correction for the cell's size, come from structures that the potential relaxed and DFT didn't."]}], "notes_on_the_results": {"notes": ["Only hops between In's own sites were tried, and the limiting one is 6.21 Å long, while Ga has like sites 4.39 Å from them. A path by way of those is probably lower, so this needn't be In's real barrier. In three zinc-blende alloys, an ion's barrier by such long hops was 1.7 to 2.3 times that by short ones, at a composition where it had most of the sites.", "The supercell has 64 atoms and repeats every 12.4 Å, with the crystal's lattice held. The vacancy is made by removing In³⁺, against a uniform background charge, so no polaron goes with it. The crystal's gap is too narrow to tell whether the vacancy keeps that charge, or passes some of it to the bands. PET-MAD was tried first, but didn't reach the saddle of a hop that might decide the barrier.", "The barrier isn't corrected for the strain between the defect and its periodic copies, which is often worth 0.1 eV. The potential's correction, from a cell of 256 atoms (21.5 Å), wasn't applied, since its energies, on structures that it relaxed and DFT didn't, shift there against each other by up to 2.53 eV, which is more than strain would explain, so the cell's size may matter more than usual. By a sum over point charges, the charge's interaction with its copies makes the barrier too high by about 4.7 eV divided by the static permittivity, which wasn't calculated.", "On the potential's vacancy and saddle, r²SCAN+rVV10 found forces of 0.15 eV/Å (rms). Relaxing them in r²SCAN+rVV10 moved atoms by up to 0.14 Å. That took 1 step for the vacancy and 2 steps for the saddle.", "The remaining notes are on the crystal's structure and ground state.", "In r²SCAN+rVV10, a gap as narrow as this crystal's is often half the real one, or less."]}, "run_times": {"this_property": ["The learned potential PET-MAD, relaxations and nudged elastic bands for a vacancy's hops (63 atoms, at least 1 path, minima and saddles relaxed again with 255 atoms): 9.9 min on 16 vCPUs (AMD EPYC).", "The learned potential PET-OMat, relaxations and nudged elastic bands for a vacancy's hops (63 atoms, at least 2 paths, minima and saddles relaxed again with 255 atoms): 13 min on 16 vCPUs (Intel Xeon).", "The learned potential PET-OMat, finite-difference Hessian to precondition DFT's steps, 3 runs (63 atoms): 26 to 44 s each on 4 vCPUs, summing to 1.8 min.", "Our DFT code, r²SCAN+rVV10 single point, 2 runs (63 atoms, 4 k-points, charged cell): 35 to 38 s each on 4 vCPUs (AMD EPYC).", "Our DFT code, r²SCAN+rVV10 single point, 8 runs (63 atoms, 4 k-points, charged cell): 13 to 27 s each on 16 vCPUs (AMD EPYC), summing to 2.6 min.", "Together these used 6.9 vCPU-hours."]}}